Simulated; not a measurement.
{"formula": "C12H16N3O2", "space_group": "C2/c", "property": "orbital make-up of the electronic states", "method": {"name": "r²SCAN+rVV10, with Löwdin's projections of the states", "program": "our DFT code", "known_error": "In our tests on 61 crystals, our DFT code and VASP agreed within 0.05 eV on a centre and 1 point on a share nine times in ten, but another choice of orbitals often changes a share by 10 to 60% of itself, and typically moves a centre by 0.1 eV, or by 0.3 for an early metal's d and 0.7 for a metal's p."}, "notes": ["Our DFT code projects the states on free atoms' orbitals, made orthogonal by Löwdin's method, and our own script averages over energy, so counts and shares are approximate.", "A shell's centre is the mean energy of the middle 80% of its filled states, over all its element's atoms, and its marks are the means around their 10% and 90% points. Its count includes its share of the bonds, so a formally empty shell has one too.", "Energies are from the valence-band top, and states are counted down to −12 eV. A shell may have gaps between its marks, so its centre is a mean and needn't be a level. Weight in a distant band can pull a mark far out, and the centre too.", "The shares of the highest filled and the lowest empty state are means over any states that are degenerate with them. Those within 0.3 eV can differ, since a flatter band nearby can outweigh that state.", "The rest of the states lies in shells that aren't named, such as most elements' outer s, or in no orbital, as between the atoms.", "The remaining notes are on the crystal's structure and ground state.", "r²SCAN+rVV10 can choose the wrong magnetic order, or give one to a crystal that really has none."], "caution": "Some of these results are doubtful; see the notes after them.", "structure": {"cell": {"a": 10.855, "b": 10.265, "c": 10.494, "beta": 106.37}, "sites": [["C", "4e", 0, 0.1274, 0.25], ["C", "4e", 0, 0.269, 0.25], ["C", "8f", 0.0601, 0.4743, 0.358], ["C", "8f", 0.0644, 0.3394, 0.3634], ["C", "8f", 0.0683, 0.0917, 0.8009], ["C", "8f", 0.0764, 0.16, 0.9316], ["C", "8f", 0.176, 0.1397, 0.7458], ["H", "8f", 0.0077, 0.1207, 0.9796], ["H", "8f", 0.0563, 0.2632, 0.912], ["H", "8f", 0.11, 0.4709, 0.9459], ["H", "8f", 0.1185, 0.2914, 0.4532], ["H", "8f", 0.1729, 0.1485, 0.9984], ["H", "8f", 0.1654, 0.244, 0.7253], ["H", "8f", 0.1781, 0.0893, 0.655], ["H", "8f", 0.2324, 0.3773, 0.1797], ["O", "8f", 0.1924, 0.0898, 0.415], ["N", "4e", 0, 0.5427, 0.25], ["N", "8f", 0.0915, 0.0514, 0.3293]], "relaxed_in": "r²SCAN+rVV10", "starting_structure": "a measured one from the Crystallography Open Database"}, "values": {"filled_shells": {"C 2p": {"electrons_per_atom": 2.8, "centre_eV": -5.83, "lower_mark_eV": -9.6, "upper_mark_eV": -2.7}, "H 1s": {"electrons_per_atom": 0.6, "centre_eV": -5.9, "lower_mark_eV": -9.6, "upper_mark_eV": -4.2}, "O 2p": {"electrons_per_atom": 4.5, "centre_eV": -4.01, "lower_mark_eV": -8.5, "upper_mark_eV": -1.3}, "N 2p": {"electrons_per_atom": 2.9, "centre_eV": -6.19, "lower_mark_eV": -10.8, "upper_mark_eV": -1.5}}, "shares_within_0.3_eV_of_the_valence_band_top_percent": {"O 2p": 50, "N 2p": 42, "C 2p": 6, "the rest": 2}, "shares_within_0.3_eV_of_the_conduction_band_bottom_percent": {"O 2p": 50, "N 2p": 42, "C 2p": 4, "H 1s": 1, "the rest": 3}, "shares_of_the_highest_filled_state_percent": {"O 2p": 49, "N 2p": 42, "C 2p": 6, "the rest": 2}, "shares_of_the_lowest_empty_state_percent": {"O 2p": 50, "N 2p": 42, "C 2p": 3, "H 1s": 1, "the rest": 4}, "other_spins_edge_below_the_valence_band_top_eV": 1.37, "other_spins_edge_above_the_conduction_band_bottom_eV": 0.51, "top_and_bottom_have_opposite_spins": true}, "ground_state": {"method": "r²SCAN+rVV10", "program": "our DFT code", "energy_above_hull_meV_per_atom": 279, "magnetic_order": "ferromagnetic", "kind_of_order_is_decided_in_this_method": false}, "notes_on_the_results": {"notes": ["What a shell has below the lowest energy that is counted, as in the 2s bands of N, O and F, is left out, so its count can be short. That limit may run through a band here, so the marks and centres of N 2p may depend on it.", "The remaining notes are on the crystal's structure and ground state.", "Its volume ends 6% smaller than in the measured structure from which it began. The calculation leaves out thermal and zero-point expansion.", "The magnetic order is undecided, since the lowest states are too close to rank with confidence.", "Where a spin is spread over several atoms, as here, the gap in r²SCAN+rVV10 was typically about half of HSE06's in our tests."]}, "run_times": {"this_property": ["Our DFT code, r²SCAN+rVV10 single point with density of states (66 atoms, 48 k-points, 384-point k-mesh for the density of states, spin-polarised): 2.9 min on 16 vCPUs (AMD EPYC)."]}}